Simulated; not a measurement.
{"formula": "TaNi2Ir", "space_group": "Amm2", "property": "electric field gradients and quadrupole couplings", "method": {"name": "r²SCAN", "program": "our DFT code", "known_error": "These runs use's own PAW data, which differ from the ground state's."}, "notes": ["The gradients are for atoms at rest. Vzz is the tensor's principal value of largest size. A coupling is the size of eQVzz/h, for the isotope's tabulated quadrupole moment Q (Stone, IAEA, INDC(NDS)-0833, 2021). A site's number counts its element's sites in the structure's order.", "Spin–orbit coupling is left out, which can move the gradients at and beside Ta and Ir. In our tests it moved some heavy elements' by next to nothing, and Bi's in Bi₂Se₃ by over half."], "caution": "Some of these results are doubtful; see the notes after them.", "structure": {"cell": {"a": 4.261, "b": 5.409, "c": 9.1}, "sites": [["Ta", "2a", 0, 0, 0], ["Ta", "2b", 0.5, 0, 0.3279], ["Ni", "2a", 0, 0, 0.5018], ["Ni", "2b", 0.5, 0, 0.829], ["Ni", "4d", 0, 0.2388, 0.7527], ["Ir", "4e", 0.5, 0.2401, 0.5851]], "relaxed_in": "r²SCAN", "starting_structure": "a calculated one, made by putting other elements into a structure from the Materials Project or the Crystallography Open Database and relaxing it with the learned potential PET-OMat"}, "values": {"sites": {"Ta1": {"Vzz_1e21_V_per_m2": -20.6, "asymmetry": 0.81, "isotope": "181Ta", "quadrupole_coupling_size_MHz": 1580, "highest_NQR_line_MHz": 315}, "Ta2": {"Vzz_1e21_V_per_m2": -11.5, "asymmetry": 0.52, "isotope": "181Ta", "quadrupole_coupling_size_MHz": 884, "highest_NQR_line_MHz": 184}, "Ni1": {"Vzz_1e21_V_per_m2": -2.44, "asymmetry": 0.25, "isotope": "61Ni", "quadrupole_coupling_size_MHz": 9.57, "highest_NQR_line_MHz": 4.83}, "Ni2": {"Vzz_1e21_V_per_m2": -0.91, "asymmetry": 0.18, "isotope": "61Ni", "quadrupole_coupling_size_MHz": 3.57, "highest_NQR_line_MHz": 1.79}, "Ni3": {"Vzz_1e21_V_per_m2": -2.55, "asymmetry": 0.46, "isotope": "61Ni", "quadrupole_coupling_size_MHz": 10.0, "highest_NQR_line_MHz": 5.18}, "Ir": {"Vzz_1e21_V_per_m2": 17.3, "asymmetry": 0.09, "Vzz_axis": "at 42° to its shortest bond (to Ni)", "isotope": "191Ir", "quadrupole_coupling_size_MHz": 342, "highest_NQR_line_MHz": 171}}}, "ground_state": {"method": "r²SCAN", "program": "our DFT code", "energy_above_hull_meV_per_atom": 16, "magnetic_order": "none"}, "notes_on_the_results": {"notes": ["Among the atoms of Ir, Vzz lies along 2 different directions.", "By Löwdin's projections in our DFT code, Ir's d orbitals hold 7.99 electrons, and dxy + dx²−y² − (dxz + dyz)/2 − dz² is +0.01, with z along the axis of Vzz. These counts move charge from anions to cations, so they compare only between sites with like neighbours, and to about 0.03 electron. A positive imbalance makes Vzz more positive, but uneven p orbitals, which aren't counted, often outweigh it.", "The gradient at Ir is less sure than the known error says.", "The gradient at Ni1, Ni2 and Ni3 is less sure than the known error says. In our repeats of gradients over 0.3 × 10²¹ V/m² that passed our other checks, our DFT code's and VASP's sizes differed by over a quarter at 17 of 48 sites of Ni, against 4% of the sites of most other elements.", "At Ta1, Ta2, Ni1, Ni2 and Ni3, a coarser mesh of k-points may change the gradient by up to a quarter, or by 0.04 × 10²¹ V/m² where it is small.", "Where the asymmetry is near 1, Vzz's sign and axis say little.", "The remaining notes are on the crystal's structure and ground state.", "The crystal lies 16 meV per atom above another structure of this formula, one from OQMD in space group Cmcm."]}, "run_times": {"this_property": ["Our DFT code, r²SCAN single point with electric field gradients (8 atoms, 4,096 k-points): 6.4 min on 4 vCPUs (Intel Xeon).", "Our DFT code, r²SCAN single point with electric field gradients on a coarser k-mesh as a check (8 atoms, 1,872 k-points): 1.8 min on 4 vCPUs (Intel Xeon).", "Our DFT code, r²SCAN single point (8 atoms, 864 k-points): 77 s on 4 vCPUs (AMD EPYC).", "Together these used 38 vCPU-minutes."]}}